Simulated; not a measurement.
{"formula": "Nd2S3", "space_group": "Pnma", "property": "effective masses", "method": {"name": "r²SCAN without spin–orbit coupling or phonons, as the bare bands' conductivity masses, averaged over each edge's carriers at 300 K", "program": "Our DFT code and BoltzTraP2 26.3.1", "known_error": "We have no test with 4f electrons in the core, and in our tests against HSE06 with spin–orbit coupling, r²SCAN's mean masses were 8% off for the electrons of 12 semiconductors and 13% off for the holes of nine, which were mostly too light."}, "notes": ["A carrier's mass is the harmonic mean over directions.", "The distance to the next band is the least at one k-point, among the states within 0.1 eV of the edge.", "Real 4f levels, which are left out, can lie within the gap, and then take the place of a band edge.", "The remaining notes are on the crystal's structure and ground state.", "Nd is calculated as trivalent, with its 4f electrons held in the core, so their moment and levels are left out. Its PAW file is pslibrary's, regenerated with an added f projector that was set by agreement with VASP."], "caution": "The crystal's structure or ground state is in some doubt; see the notes after the results.", "values": {"electron_mass_mₑ": 0.41, "electron_masses_by_direction_mₑ": {"along c": 0.39, "along b": 0.41, "along a": 0.43}, "electron_density_of_states_mass_mₑ": 0.4, "effective_density_of_conduction_states_at_300_K_per_cm3": 6.4e+18, "conduction_bottom_at": "Γ", "distance_to_the_next_conduction_band_eV": 0.59, "hole_mass_mₑ": 0.87, "hole_masses_by_direction_mₑ": {"along a": 0.71, "along c": 0.78, "along b": 1.3}, "hole_density_of_states_mass_mₑ": 2.4, "effective_density_of_valence_states_at_300_K_per_cm3": 9.3e+19, "valence_top_at": "Γ", "distance_to_the_next_valence_band_eV": 0.0}, "structure": {"cell": {"a": 7.514, "b": 4.055, "c": 15.687}, "sites": [["Nd", "4c", 0.1444, 0.25, 0.2041], ["Nd", "4c", 0.2648, 0.25, 0.956], ["S", "4c", 0.0098, 0.25, 0.3911], ["S", "4c", 0.1466, 0.25, 0.7811], ["S", "4c", 0.374, 0.25, 0.5673]], "relaxed_in": "r²SCAN", "starting_structure": "a calculated one from the Materials Project"}, "ground_state": {"method": "r²SCAN", "program": "our DFT code", "energy_above_hull_meV_per_atom": 0, "magnetic_order_without_4f_moments": "none"}, "notes_on_the_results": {"notes": ["Two bands meet at the valence top.", "The remaining notes are on the crystal's structure and ground state.", "Learned potentials relaxed some other structures of this formula and put them higher, and DFT didn't calculate them, so one may still be lower.", "At its size, the gap in r²SCAN is typically 20 to 40% too narrow, by our tests, and can be under half the real one."]}, "run_times": {"this_property": ["Our DFT code, r²SCAN single point with band energies, 6 runs (20 atoms, 24 k-points): from 9 s (bands at 32 k-points) to 30 s (bands at 320 k-points) on 16 vCPUs (AMD EPYC), summing to 2.1 min.", "BoltzTraP2, band interpolation and Boltzmann transport (20 atoms, 8 bands, 620 irreducible k-points): 14 s on 4 vCPUs (AMD EPYC).", "Together these used 34 vCPU-minutes."]}}